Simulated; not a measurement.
{"formula": "La2MgIr4P3", "space_group": "P-4m2", "property": "optical response and colour of a metal", "method": {"name": "r²SCAN", "program": "dft", "known_error": "In our tests on 21 metals, its reflectance near 633 nm missed the measured one by 4 percentage points in the median, but by 19 to 28 in copper, TiN and AuAl₂, and in an earlier test by 38 in VN."}, "notes": ["The spectrum is that of independent particles, without local fields or spin–orbit coupling. The free electrons' damping isn't calculated, but taken as 0.1 eV. The transitions between bands are smeared by 0.1 eV, and their lifetimes, which would smooth peaks and dips, are left out.", "A reflectance is a flat surface's at normal incidence, and the colour is that of its mirror reflection in daylight. They and ε are means over polarisations. The film is free-standing and has that mean ε, and the sunlight is AM1.5G. The sphere is far smaller than the wavelength, and a value for a range is a mean over photon energy. The dip is the lowest clear local minimum from 390 to 750 nm, and its place is only rough.", "r²SCAN misplaces the f levels of La, so the transitions from or to them are unreliable.", "The lowest plasmon is taken as the first energy at which ε₁ rises through zero with an ε₂ under 2, or under 5 if that zero is sharp. The strongest peak of energy loss can lie far higher. Over 8 eV ε₁ often grazes zero, so the plasmon can be many eV wide, and another zero could have counted. Its energy hasn't been tested against measurement."], "values": {"unscreened_plasma_energy_of_free_electrons_eV": 2.98, "least_unscreened_plasma_energy_over_polarisations_eV": 2.85, "polarisation_of_plasmon_and_onset": "none, as they are those of the mean ε", "lowest_plasmon_eV": 16.45, "interband_onset_eV": null, "reflectance_percent": {"450 nm": 47, "550 nm": 46, "633 nm": 44, "650 nm": 44}, "permittivity_at_633_nm": {"ε1": 11, "ε2": 15}, "dip_in_reflectance": {"wavelength_nm": 700, "reflectance_percent": 43}, "interband_ε2": {"0.5 eV": 20, "0.75 eV": 32, "1 eV": 23, "1.25 eV": 20, "1.5 eV": 18, "2 eV": 15, "3 eV": 16, "5 eV": 9.1}, "colour_CIELAB": {"L*": 73, "a*": -1, "b*": -1, "C*": 1}, "sunlight_absorbed_by_an_opaque_piece_percent": 52, "daylight_through_a_10_nm_film_percent": 26, "width_of_hyperbolic_range_eV": 0.0, "absorption_of_a_small_sphere_in_water_um2_per_um3": {"400 to 700 nm": 11, "700 to 1350 nm": 5.5}, "mean_interband_ε2_from_800_to_2500_nm": 23}, "structure": {"cell": {"a": 4.066, "c": 10.59}, "sites": [["La", "2g", 0, 0.5, 0.2535], ["Mg", "1a", 0, 0, 0], ["Ir", "1c", 0.5, 0.5, 0.5], ["Ir", "1d", 0, 0, 0.5], ["Ir", "2g", 0, 0.5, 0.8458], ["P", "1b", 0.5, 0.5, 0], ["P", "2g", 0, 0.5, 0.6275]], "relaxed_in": "r²SCAN", "starting_structure": "a calculated one from the Alexandria database"}, "ground_state": {"method": "r²SCAN", "program": "dft", "energy_above_hull_meV_per_atom": 73, "magnetic_order": "none"}, "notes_on_the_results": {"notes": ["The free electrons' plasma energy is 2.98 eV (3.0 across c and 2.8 along c). The mean ε₁ first rises through zero at 0.47 eV, but with an ε₂ of 27 that is too damped to count as a plasmon. The lowest zero that is sharp, or has little loss, is the plasmon at 16.45 eV.", "Up to 8 eV, the mean ε₂ of the transitions between bands has local peaks of 32 at 0.8 eV and 17 at 2.6 eV. It is already over 1 at 0.3 eV, the lowest energy that is looked at, so no onset is given. A clear window, in which it stays under 1 just above the plasmon, is looked for only where the plasmon lies under 5 eV.", "The absorption of a small sphere of it in water has no strong, clear peak between 0.5 and 5 eV, but rises to 45 μm² per μm³ by 5 eV. The sphere's plasmon needs ε₁ near −3.5 and a small ε₂.", "From 3.58 eV to 3.86 eV, ε₁ is negative for one polarisation and positive for another, and that is the widest of several such stretches. But to count as hyperbolic it has to be larger in size than ε₂ in both, and no such range is 0.05 eV wide. Within that stretch it comes nearest at 3.68 eV, where ε is 3.0 + 14i across c and −1.4 + 14i along c."]}, "run_times": {"this_property": ["r²SCAN single point with independent-particle optics (10 atoms, 324 k-points, 162-point k-mesh for the optics, 155 bands, k·p interpolation between the k-points): 2.0 min on 4 vCPUs (AMD EPYC)."]}}